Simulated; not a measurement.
{"material": "amorphous Ge₂₈Te₄₈Se₂₄", "nominal_atomic_percent": {"Ge": 28.0, "Se": 24.0, "Te": 48.0}, "how_its_cells_were_made": "A learned potential (a NEP) cooled 6 melts of about 100 atoms (starting temperature 1200 K) at 0.7 K/ps, under 0.3 GPa, and another, PET-MAD, annealed them. VASP, in r²SCAN+rVV10 without spin, then relaxed each glass's atoms and volume at 0 K. The melts were cooled under a load, which was chosen to bring six trial glasses near their measured densities. So fast a quench leaves more disorder than a real glass has, and the composition may really crystallise or unmix.", "cell": "Number 3 of 6. One cell's values scatter about the glass's.", "atoms_in_the_cell": {"Ge": 28, "Se": 24, "Te": 48}, "structure": {"method": "A learned potential's quench, last relaxed in r²SCAN+rVV10 by our DFT code.", "cubic_cell_side_angstrom": 15.071, "positions_angstrom": {"Ge": [[8.13, 10.11, 5.52], [13.03, 8.61, 1.92], [5.12, 9.02, 7.71], [4.75, 5.32, 7.06], [6.91, 9.64, 14.17], [7.8, 4.46, 8.51], [10.08, 7.56, 5.88], [7.35, 13.09, 14.16], [6.94, 12.0, 11.75], [1.44, 11.98, 8.45], [7.84, 0.1, 8.15], [11.82, 6.55, 14.4], [13.23, 0.07, 4.49], [4.73, 12.62, 8.29], [12.96, 11.36, 3.47], [10.78, 2.48, 9.35], [1.33, 15.05, 6.39], [9.18, 5.27, 12.21], [2.65, 2.94, 0.12], [9.7, 4.94, 0.81], [3.56, 6.85, 14.77], [1.85, 4.94, 12.09], [10.44, 13.06, 5.87], [12.25, 13.75, 12.17], [3.5, 5.46, 3.37], [14.17, 1.29, 10.99], [13.57, 4.27, 10.12], [0.86, 2.6, 3.7]], "Se": [[8.49, 12.33, 4.72], [9.07, 8.6, 3.95], [14.74, 9.77, 3.13], [3.41, 7.83, 3.09], [13.64, 8.04, 14.71], [12.17, 11.41, 5.74], [12.71, 2.9, 11.94], [8.5, 3.95, 14.08], [0.73, 0.7, 12.64], [13.22, 14.39, 10.09], [11.42, 6.18, 12.08], [5.43, 3.55, 8.45], [5.09, 4.51, 4.83], [9.85, 7.31, 0.43], [11.47, 10.4, 1.87], [10.89, 0.1, 4.82], [8.77, 3.41, 10.73], [6.37, 7.04, 7.49], [5.22, 10.6, 12.86], [12.06, 4.48, 0.49], [13.56, 2.34, 3.84], [0.02, 2.57, 9.22], [9.52, 5.35, 6.01], [14.09, 14.63, 6.61]], "Te": [[2.66, 13.51, 4.82], [9.97, 14.91, 11.94], [4.97, 13.75, 10.84], [14.77, 10.93, 11.93], [5.82, 14.51, 6.71], [5.27, 14.47, 0.23], [3.55, 11.09, 1.27], [6.96, 2.38, 2.06], [1.64, 11.16, 5.92], [2.76, 10.94, 10.45], [9.83, 13.41, 8.41], [12.71, 7.62, 5.69], [8.88, 9.24, 12.48], [4.06, 6.26, 12.2], [0.9, 5.17, 3.34], [5.42, 10.17, 5.34], [8.17, 15.03, 2.84], [12.49, 6.4, 3.24], [6.27, 7.33, 0.15], [4.25, 2.19, 13.23], [13.9, 14.59, 14.08], [12.02, 11.19, 12.27], [7.88, 11.24, 0.87], [0.81, 4.58, 14.45], [7.67, 7.17, 11.2], [1.79, 9.33, 0.09], [5.63, 14.0, 2.98], [11.75, 4.81, 8.34], [2.64, 13.17, 14.72], [1.87, 1.07, 1.78], [2.54, 2.57, 11.08], [2.29, 5.94, 7.35], [8.64, 4.29, 3.09], [15.05, 6.29, 10.91], [8.96, 2.3, 7.22], [13.95, 13.57, 2.58], [9.23, 9.25, 7.7], [2.83, 8.26, 9.05], [4.55, 4.5, 1.13], [0.06, 11.64, 14.69], [1.91, 14.49, 8.84], [2.12, 2.38, 5.96], [0.23, 8.77, 7.64], [14.1, 10.91, 8.91], [9.2, 14.91, 14.6], [5.92, 8.28, 2.97], [6.59, 10.69, 9.06], [6.81, 0.72, 10.51]]}}, "density": {"method": "The volume that VASP's r²SCAN+rVV10 gave after the learned potential's quench.", "known_error": "It was about 4% under the measured density in 32 chalcogenide glasses and films.", "g_per_cm3": 4.88}, "thermal_conductivity": {"method": "Calculated by the harmonic theory of Allen and Feldman, in r²SCAN+rVV10 without spin, by our plane-wave PAW DFT code. That relaxed the cell's atoms again at its volume, to 0.003 eV/Å, and found its force constants by perturbation theory, at 300 eV and Γ. They were interpolated to 4×4×4 wavevectors, with the long-ranged forces of the Born charges. A mode's diffusivity sums its couplings to the others by the heat flux, and we gave that sum's delta function a Gaussian's standard deviation of 0.32 meV, which is four spacings of the lower half of the modes. The modes have Bose–Einstein statistics, and the structure is frozen at every temperature. Anharmonicity, the long free paths of sound waves, any electrons' heat and a film's interfaces are left out.", "known_error": "It usually reads low, and it failed its check on changes. For about 35 chalcogenide glasses and films at room temperature, it gave a median of about 0.75 of the measured value, and 0.6 to 1.15 for eight in ten. Most bulk selenides read about 0.7, as did Ge₂Sb₂Te₅, the best-measured film, while one laboratory's films and two Te-rich glasses mostly read high. It followed the changes among bulk Ge–Ga–Se glasses, but among like tellurides it did worse than assuming none. Other temperatures are unchecked, and many such glasses soften or crystallise below 600 K.", "at_300_k_w_per_m_k": 0.124, "along_x_y_and_z_at_300_k_w_per_m_k": [0.13, 0.132, 0.112], "by_temperature_w_per_m_k": {"100 K": 0.117, "150 K": 0.121, "200 K": 0.123, "250 K": 0.124, "300 K": 0.124, "400 K": 0.125, "500 K": 0.125, "600 K": 0.125}}, "dielectric_response": {"method": "Perturbation theory in r²SCAN+rVV10 by our DFT code, on one shifted k-point, with the ions' part from the harmonic modes at Γ. One soft mode can dominate that part in a cell.", "known_error": "These weren't checked against measurements, and defect levels in a quenched cell's gap can inflate them. In 99 chalcogenide cells the electronic constant was a median 6% above that of a method in VASP, and the static one 9%. In this cell, the program warned that the k-points may be too few for this response.", "electronic_dielectric_constant": 12.1, "static_dielectric_constant": 21.4, "mean_born_charges_e": {"Ge": 2.34, "Se": -1.56, "Te": -0.59}}, "run_times": ["r²SCAN+rVV10 relaxation, perturbation theory with a field and Allen–Feldman sums in our DFT code (100 atoms): 2,952 s on 16 vCPUs (AMD EPYC)."]}